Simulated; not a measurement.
{"formula": "YbPd2As2", "space_group": "I4/mmm", "property": "optical response and colour of a metal", "method": {"name": "r²SCAN", "program": "dft", "known_error": "In our tests on 21 metals, its reflectance near 633 nm missed the measured one by 4 percentage points in the median, but by 19 to 28 in copper, TiN and AuAl₂, and in an earlier test by 38 in VN."}, "notes": ["The spectrum is that of independent particles, without local fields or spin–orbit coupling. The free electrons' damping isn't calculated, but taken as 0.1 eV. The transitions between bands are smeared by 0.1 eV, and their lifetimes, which would smooth peaks and dips, are left out.", "Correlation, which makes the electrons of a narrow f band heavier, is left out, so the real plasma energies are probably lower. r²SCAN misplaces the f levels of Yb, so the transitions from or to them are unreliable.", "The lowest plasmon is taken as the first energy at which ε₁ rises through zero with an ε₂ under 2, or under 5 if that zero is sharp. The strongest peak of energy loss can lie far higher. Over 8 eV ε₁ often grazes zero, so the plasmon can be many eV wide, and another zero could have counted. Its energy hasn't been tested against measurement.", "The remaining notes are on the crystal's structure and ground state.", "r²SCAN binds trivalent Yb too weakly, by about 0.6 eV for each Yb atom beyond its usual error, and divalent YbCl₂ by 0.4, in our tests against measurement. It also puts Yb's filled 4f levels too high, which narrows the gap of a compound of divalent Yb or closes it."], "caution": "The crystal's structure or ground state is in some doubt; see the notes after the results.", "structure": {"cell": {"a": 4.249, "c": 10.298}, "sites": [["Yb", "2a", 0, 0, 0], ["Pd", "4d", 0, 0.5, 0.25], ["As", "4e", 0, 0, 0.3819]], "relaxed_in": "r²SCAN", "starting_structure": "a calculated one from the Open Quantum Materials Database"}, "values": {"unscreened_plasma_energy_of_free_electrons_eV": 4.39, "least_unscreened_plasma_energy_over_polarisations_eV": 3.96, "polarisation_of_plasmon_and_onset": "along c", "lowest_plasmon_eV": 14.34, "interband_onset_eV": null, "reflectance_percent": {"450 nm": 43, "550 nm": 48, "633 nm": 49, "650 nm": 48}, "permittivity_at_633_nm": {"ε1": -2.4, "ε2": 14}, "dip_in_reflectance": {"wavelength_nm": 740, "reflectance_percent": 44}, "interband_ε2": {"0.5 eV": 58, "0.75 eV": 35, "1 eV": 18, "1.25 eV": 16, "1.5 eV": 14, "2 eV": 13, "3 eV": 10, "5 eV": 6.5}, "plasmonic_quality_−ε1/ε2_at_633_nm": 0.17, "colour_CIELAB": {"L*": 75, "a*": 1, "b*": 5, "C*": 5}, "sunlight_absorbed_by_an_opaque_piece_percent": 47, "daylight_through_a_10_nm_film_percent": 36, "width_of_hyperbolic_range_eV": 0.0, "absorption_of_a_small_sphere_in_water_um2_per_um3": {"400 to 700 nm": 19, "700 to 1350 nm": 9.1}, "mean_interband_ε2_from_800_to_2500_nm": 26}, "ground_state": {"method": "r²SCAN", "program": "dft", "energy_above_hull_meV_per_atom": 33, "magnetic_order": "none"}, "notes_on_the_results": {"notes": ["A reflectance is a flat surface's at normal incidence, and the colour is that of its mirror reflection in daylight. They and ε are means over polarisations. The film is free-standing, and the sunlight is AM1.5G. The sphere is far smaller than the wavelength, and a value for a range is a mean over photon energy. The dip is the lowest clear local minimum from 390 to 750 nm, and its place is only rough.", "The crystal is so anisotropic that the film is calculated from the whole tensor of ε, and not from its mean. The film's value is the daylight that passes through flat grains which are much wider than the wavelength, averaged over all their orientations, for unpolarised light that falls face on. A single crystal 10 nm thick would pass 34 to 42%, depending on its orientation. A film whose grains are far smaller than its thickness would pass 36%, by Bruggeman's effective medium. We haven't tested either model of the grains against a measured film, and grains of a size between them can give a value outside both.", "The free electrons' plasma energy is 4.39 eV (4.0 across c and 5.2 along c). The plasmon is given for light polarised along c, where the crystal conducts best. That polarisation's ε₁ first rises through zero at 3.65 eV, but with an ε₂ of 4.9 that is too damped to count as a plasmon. With such a loss a zero counts only if its width is under a fifth of its energy, and this one's width is 1.67 eV. The lowest zero that is sharp, or has little loss, is the plasmon at 14.34 eV.", "Up to 8 eV, the mean ε₂ of the transitions between bands has local peaks of 57 at 0.5 eV and 10 at 3.2 eV. For light polarised along c, the ε₂ of the transitions between bands is already over 1 at 0.3 eV, the lowest energy that is looked at, so no onset is given. A clear window, in which it stays under 1 just above the plasmon, is looked for only where the plasmon lies under 5 eV.", "At 633 nm, by axis, ε is 4.7 + 10i across c and −16 + 22i along c. Depending on the polarisation, it reflects 37% across c and 72% along c, a contrast of 34 points by the unrounded values.", "Between 0.5 and 5 eV, a small sphere of it in water absorbs with its most prominent peak at 1.52 eV, where its cross-section for each volume is 12 μm² per μm³ and ε is 0.54 + 8.7i for the polarisation that absorbs most. By 5 eV that cross-section has risen further, to 54. The sphere's plasmon needs ε₁ near −3.5 and a small ε₂.", "From 1.50 eV to 3.64 eV, ε₁ is negative for one polarisation and positive for another, and that is the widest of several such stretches. But to count as hyperbolic it has to be larger in size than ε₂ in both, and no such range is 0.05 eV wide. Within that stretch it comes nearest at 2.56 eV, where ε is 6.6 + 8.0i across c and −8.0 + 6.3i along c.", "The remaining notes are on the crystal's structure and ground state.", "Spin–orbit coupling takes the ground state's density of states at the Fermi level from 0.48 to 0.73 per eV per atom. So large a change may come from a sharp peak, and is then unreliable."]}, "run_times": {"this_property": ["r²SCAN single point with independent-particle optics (5 atoms, 600 k-points, 89 bands, k·p interpolation between the k-points): 2.5 min on 4 vCPUs (Intel Xeon)."]}}